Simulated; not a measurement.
{"subject": "A step of wet etching: the Hf–N bond of HfF₃–NHHf(OH)₃, attacked in water by H₃O⁺ (hydrolysis), with 3 further water molecules", "context": "The cluster is a free molecule that stands for one site of the oxidised surface of a nitride of Hf, with no lattice to hold it. A metal starts with at most four neighbours here, fewer than it has in many solids, and so may react far more easily than its film. Its levels include its uptake of water, which is taken to be fast, so they aren't like for like with a nonmetal's. It can take up only the case's own few waters, which it shares with any second metal, so it may still have too few. The etchant is met in acid baths. Clusters and etchants are crossed systematically, so this needn't be a workable etch, and one step's rate isn't a film's etch rate.", "cluster_smiles": "[OH][Hf]([OH])([OH])[NH:2][Hf:1]([F])([F])[F]", "etchant_smiles": "[OH3+:3]", "numbered_atoms": "1 is the centre, 2 leaves it, and 3 or an atom like it attacks. Protons on N, O, S and halogens are free to move, so the names are of the starting forms.", "total_charge": 1, "method": {"search": "A learned potential (OrbMol-v2), with a correction for the solvent that we fitted to DFT, searched at random for the complexes, intermediates and saddles, with protons passing directly or by way of the other molecules. It kept only paths on which the named etchant breaks the named bond, though a water may bind the centre too, and which leave the cluster's other bonds whole. So an attack by another of the molecules, on another bond or on a capping group may be faster. It also left out structures with a further bridge to a metal, which can be much lower. Most of that search ran on a quicker network that we taught to copy the potential, which then refined the lowest. A second search tried more of the waters on each metal, and other ways of sharing them and their protons, at the minima and saddles of the likelier paths, and a third did so again at those that then seemed to decide the barrier. DFT converged those that seemed clearly lower, and ωB97M-V chose among them. B3LYP-D4 binds each of a metal's ligands about 10 kJ/mol more weakly than ωB97M-V. That, and its liking for H₃O⁺, were then allowed for in choosing those forms, the paths and the side wells. All structures are closed shells, so no path by way of radicals, or of the solid's own electrons and holes, was searched.", "structures_and_vibrations": "B3LYP-D4 in PySCF, in a C-PCM continuum of water with SMD's radii (but at least 2 Å for metals), then converged the lowest candidates, followed each saddle downhill to both its ends by relaxations in short steps, and gave the vibrations, by differences of its forces. Its basis is def2-SVP on H to F, and def2-TZVP on heavier atoms without the main groups' f functions, with diffuse functions on N, chalcogens and halogens. Every structure, vibration and energy here is from DFT or beyond. ", "energies": "Final energies are single points by PySCF, in the def2-TZVPD basis with density fitting, in SMD's continuum of water at 25 °C, with SMD18's radii for Br and I and at least 2 Å for each metal. Elements past Kr have def2's scalar-relativistic core potentials, and there is no other relativity, no spin–orbit coupling and no counterpoise correction. The second continuum is C-PCM, with 1.2 times the van der Waals radii (1.32 Å for H, and at least 2.4 Å for metals) and no surface tensions. The values in a vacuum are on the same structures. There most ions with two or more negative charges don't bind their last electrons, which only the basis holds in. CCSD(T) is a composite estimate of its basis limit in a vacuum, with ωB97M-V's solvation energy added: Hartree–Fock in quadruple zeta, MP2's correlation extrapolated from triple and quadruple zeta (both by PySCF), and Psi4's DLPNO-CCSD(T) less its local MP2 in triple zeta, with its normal cut-offs, but for a tight one on pairs and looser ones on triples. The bases are jun-cc-pV(n+d)Z for H, B to F and Al to Cl, cc-pwCVnZ for the d block, and aug-cc-pwCVnZ less its highest diffuse shell for the heavier p block, with core potentials from Cu on. The d block's outer cores and the heavier p block's d shells are correlated, and other cores are frozen. On 14 small reactions of ours, the local approximation was 0.014 eV (0.6% of their mean size) from canonical CCSD(T) on average, and at most 0.04 eV (3%), and bound every complex a little too weakly.", "charges_and_bond_orders": "Charges, Wiberg's bond orders (both in intrinsic atomic orbitals) and frontier levels are ωB97M-V's in SMD. Atoms are numbered by their lines in that point's own structure, and angles are in degrees.", "free_energies": "A free energy adds to each method's energy the zero-point and thermal terms of a rigid rotor and harmonic oscillator, with Grimme's free-rotor entropy for soft modes, at 1 mol/L. Each state is the lowest arrangement that was found for it, with no symmetry number or entropy of conformers, so values are for one bond. Changes of conformer and of hydrogen bonds, the moves of protons away from an intermediate's centre or within the reactants' and products' complexes, and a metal's uptake of water are all taken to be fast.", "barriers_and_rates": "The barrier is the largest rise in free energy along the path, from the separate reactants, their complex, or any intermediate that is reached before that rise's top. B3LYP-D4, with estimated thermal terms, judges which minima off the path are so reached. But where such a minimum seemed deep enough to raise the barrier, and its way in lay within about 30 kJ/mol of that top, ωB97M-V at 25 °C settles it for all methods. Every method's barrier is along the path that is lowest by ωB97M-V, which needn't be its own lowest. Rates are Eyring's, with no tunnelling or recrossing. The continuum is that of pure water at 25 °C at every temperature, which is a rough stand-in for a hot or concentrated bath, and its own entropy is counted in the energy. Bringing molecules together costs a gas's entropy here, so a barrier from the separate reactants probably grows too fast with temperature, by roughly 15 kJ/mol in 100 K, and these rates give no reliable activation energy."}, "known_errors": "These calculations missed their check against measurements, in every method. On 31 measured rates of molecules in water, ωB97M-V's barriers are 13 kJ/mol (17%) off on average, which is over a hundredfold in rate. It orders 49 of 53 clearly different pairs of molecules' rates rightly, but its differences are about as far off as the measured ones are large. Against 19 etch rates of Si, Ge and their compounds, each taken as one site's barrier, it's 27 kJ/mol (30%) off, and orders only 16 of 21 clear pairs rightly, so it doesn't predict selectivities. Its 22 activation energies are 30 kJ/mol (51%) too low on average. No molecule tested an oxidation, fluoride's attack on Si, or any bond of Si or Ge but Si–O, and nothing tested HfO₂, ZrO₂, a low-k film or any III–V compound but AlN. For metals, ωB97M-V's barriers are 15 kJ/mol (29%) too low on average for eight exchanges on dissolved Al and Ga. Against nine etch rates of metals' oxides they are 44 (54%) too low, and order only 8 of 14 clear pairs rightly. Water's own path also runs in such a bath, so a barrier above water's doesn't mean that this etchant slows the step. In our own tests, three new searches in place of the one, with an earlier and less thorough way of following them up, moved 102 barriers by 4 kJ/mol (6%) on average, 13 of them by over 10, and by at most 26. Converging and vibrating the structures again in a triple-zeta basis on every atom moved 21 smaller cases' barriers by 1.2 kJ/mol (1.4%) on average, and by at most 4. The forces leave out the grid's response. Adding it, on a finer grid, moved 34 structures' free energies by 0.3 kJ/mol on average (0.4% of a typical barrier), and by at most 3.", "separate_reactants": {"about": "The zero of every level is the cluster alone at 1 mol/L, and the etchant together with its waters at 1 mol/L, each in the continuum. Its metal has taken up no more water there, so the other levels include any that it then binds.", "cluster": {"centre": "Hf6", "centre's_charge": 1.99, "centre's_neighbours": [{"atoms": "Hf6–N5", "group": "NH(Hf), which leaves", "length_ang": 2.016, "bond_order": 1.01, "charge": -1.08, "hydrogen_bonds_accepted": 0}, {"atoms": "Hf6–F7", "group": "F", "length_ang": 1.961, "bond_order": 0.72, "charge": -0.56, "hydrogen_bonds_accepted": 0, "angle_from_the_leaving_atom": 107}, {"atoms": "Hf6–F8", "group": "F", "length_ang": 1.953, "bond_order": 0.76, "charge": -0.55, "hydrogen_bonds_accepted": 0, "angle_from_the_leaving_atom": 108}, {"atoms": "Hf6–F9", "group": "F", "length_ang": 1.96, "bond_order": 0.73, "charge": -0.56, "hydrogen_bonds_accepted": 0, "angle_from_the_leaving_atom": 108}], "highest_filled_eV": -9.815, "lowest_empty_eV": 0.48, "imaginary_modes_counted_as_real_per_cm": ["20i"]}, "etchant_with_its_waters": {"molecules": "H₃O⁺ + 3 H₂O", "highest_filled_eV": -12.24, "imaginary_modes_counted_as_real_per_cm": ["30i"]}}, "mechanism": "hydrolysis, in which the metal's uptake of water isn't counted as a step of its own", "lowest_path_found": [{"point": "the reactants' complex", "molecules": "Hf₂H₁₃NO₇F₃⁺", "free_energy_at_25_C_kJ_per_mol": {"ωB97M-V": -217.7, "PBE0-D3(BJ)": -185.6, "r²SCAN-D4": -204.5, "LC-ωPBE-D3(BJ)": -216.9, "ωB97M-V in C-PCM": -262.6}, "energy_without_thermal_terms_by_ωB97M-V_kJ_per_mol": -302.9, "centre": "Hf6", "centre's_charge": 1.9, "centre's_neighbours": [{"atoms": "Hf6–N5", "group": "NH₂(Hf), which leaves", "length_ang": 2.276, "bond_order": 0.46, "charge": -0.98, "hydrogen_bonds_accepted": 0}, {"atoms": "Hf6–F7", "group": "F", "length_ang": 1.975, "bond_order": 0.71, "charge": -0.56, "hydrogen_bonds_accepted": 0, "angle_from_the_leaving_atom": 92}, {"atoms": "Hf6–F8", "group": "F", "length_ang": 1.989, "bond_order": 0.7, "charge": -0.57, "hydrogen_bonds_accepted": 0, "angle_from_the_leaving_atom": 164}, {"atoms": "Hf6–F9", "group": "F", "length_ang": 1.972, "bond_order": 0.72, "charge": -0.56, "hydrogen_bonds_accepted": 0, "angle_from_the_leaving_atom": 92}, {"atoms": "Hf6–O11", "group": "OH₂", "length_ang": 2.224, "bond_order": 0.39, "charge": -0.72, "hydrogen_bonds_accepted": 0, "angle_from_the_leaving_atom": 79}, {"atoms": "Hf6–O13", "group": "OH₂", "length_ang": 2.228, "bond_order": 0.39, "charge": -0.73, "hydrogen_bonds_accepted": 0, "angle_from_the_leaving_atom": 89}]}, {"point": "saddle 1", "what": "Between the two ends of its descents, Hf6–N5 breaks.", "unstable_mode_per_cm": "85i", "that_mode_mostly_changes": ["N5–Hf6"], "free_energy_at_25_C_kJ_per_mol": {"ωB97M-V": -143.4, "PBE0-D3(BJ)": -115.5, "r²SCAN-D4": -134.3, "LC-ωPBE-D3(BJ)": -139.8, "ωB97M-V in C-PCM": -179.0}, "energy_without_thermal_terms_by_ωB97M-V_kJ_per_mol": -224.6, "centre": "Hf6", "centre's_charge": 1.97, "centre's_neighbours": [{"atoms": "Hf6–N5", "group": "NH₂(Hf), which leaves", "length_ang": 3.497, "bond_order": 0.05, "charge": -0.96, "hydrogen_bonds_accepted": 0}, {"atoms": "Hf6–F7", "group": "F", "length_ang": 1.977, "bond_order": 0.71, "charge": -0.57, "hydrogen_bonds_accepted": 0, "angle_from_the_leaving_atom": 85}, {"atoms": "Hf6–F8", "group": "F", "length_ang": 1.953, "bond_order": 0.76, "charge": -0.55, "hydrogen_bonds_accepted": 0, "angle_from_the_leaving_atom": 177}, {"atoms": "Hf6–F9", "group": "F", "length_ang": 1.976, "bond_order": 0.69, "charge": -0.58, "hydrogen_bonds_accepted": 0, "angle_from_the_leaving_atom": 69}, {"atoms": "Hf6–O10", "group": "OH₂", "length_ang": 2.204, "bond_order": 0.41, "charge": -0.73, "hydrogen_bonds_accepted": 0, "angle_from_the_leaving_atom": 85}, {"atoms": "Hf6–O11", "group": "OH", "length_ang": 2.037, "bond_order": 0.7, "charge": -0.85, "hydrogen_bonds_accepted": 1, "angle_from_the_leaving_atom": 67}]}, {"point": "the products' complex", "molecules": "HfH₅O₃F₃ + HfH₈NO₄⁺", "free_energy_at_25_C_kJ_per_mol": {"ωB97M-V": -253.6, "PBE0-D3(BJ)": -233.2, "r²SCAN-D4": -250.1, "LC-ωPBE-D3(BJ)": -257.9, "ωB97M-V in C-PCM": -288.3}, "energy_without_thermal_terms_by_ωB97M-V_kJ_per_mol": -338.5, "centre": "Hf6", "centre's_charge": 1.87, "centre's_neighbours": [{"atoms": "Hf6–N5", "group": "NH₃(Hf), which leaves", "length_ang": 6.403, "bond_order": 0, "charge": -0.79, "hydrogen_bonds_accepted": 0}, {"atoms": "Hf6–F7", "group": "F", "length_ang": 1.98, "bond_order": 0.7, "charge": -0.57, "hydrogen_bonds_accepted": 0}, {"atoms": "Hf6–F8", "group": "F", "length_ang": 1.982, "bond_order": 0.69, "charge": -0.57, "hydrogen_bonds_accepted": 0}, {"atoms": "Hf6–F9", "group": "F", "length_ang": 2.007, "bond_order": 0.64, "charge": -0.6, "hydrogen_bonds_accepted": 0}, {"atoms": "Hf6–O10", "group": "OH", "length_ang": 2.078, "bond_order": 0.63, "charge": -0.84, "hydrogen_bonds_accepted": 1}, {"atoms": "Hf6–O11", "group": "OH₂", "length_ang": 2.221, "bond_order": 0.4, "charge": -0.71, "hydrogen_bonds_accepted": 0}, {"atoms": "Hf6–O13", "group": "OH₂", "length_ang": 2.235, "bond_order": 0.38, "charge": -0.71, "hydrogen_bonds_accepted": 0}]}], "barrier": {"at_25_C_kJ_per_mol": {"ωB97M-V": 74.3, "PBE0-D3(BJ)": 70.1, "r²SCAN-D4": 70.2, "LC-ωPBE-D3(BJ)": 77.2, "ωB97M-V in C-PCM": 83.6}, "range_over_the_methods_kJ_per_mol": 13.5, "that_range_as_percent_of_ωB97M-V's_barrier": 18, "by_ωB97M-V_it_runs": "from the reactants' complex to saddle 1", "its_parts_by_ωB97M-V_kJ_per_mol": {"energy_in_a_vacuum": 80.7, "the_continuum": -2.3, "zero_point_energy": -4.2, "thermal_enthalpy": -0.7, "minus_T_times_entropy": 0.8}, "the_same_rise_by_the_structures'_B3LYP-D4_kJ_per_mol": 61.5}, "rates": [{"celsius": 25, "barrier_by_ωB97M-V_kJ_per_mol": 74.3, "log10_of_the_rate_per_second_with_1_mol_per_L_of_etchant": {"ωB97M-V": -0.2, "PBE0-D3(BJ)": 0.5, "r²SCAN-D4": 0.5, "LC-ωPBE-D3(BJ)": -0.7, "ωB97M-V in C-PCM": -1.8}}, {"celsius": 80, "barrier_by_ωB97M-V_kJ_per_mol": 74.3, "log10_of_the_rate_per_second_with_1_mol_per_L_of_etchant": {"ωB97M-V": 1.9, "PBE0-D3(BJ)": 2.5, "r²SCAN-D4": 2.5, "LC-ωPBE-D3(BJ)": 1.5, "ωB97M-V in C-PCM": 0.5}}, {"celsius": 160, "barrier_by_ωB97M-V_kJ_per_mol": 74.4, "log10_of_the_rate_per_second_with_1_mol_per_L_of_etchant": {"ωB97M-V": 4.0, "PBE0-D3(BJ)": 4.5, "r²SCAN-D4": 4.5, "LC-ωPBE-D3(BJ)": 3.6, "ωB97M-V in C-PCM": 2.9}}], "net_reaction": {"about": "That bond's reaction with the neutral reagent, between separate molecules in the continuum with no explicit water, each at 1 mol/L but for water, which is pure. Against eight measured equilibria, ωB97M-V's net reactions are 28 kJ/mol (109%) too favourable for the four in which HF replaces a borate's OH, and 6 (47%) off on average for the rest.", "smiles": "O + [OH][Hf]([OH])([OH])[NH][Hf]([F])([F])[F] >> [NH2][Hf]([OH])([OH])[OH] + [OH][Hf]([F])([F])[F]", "free_energy_at_25_C_kJ_per_mol": {"ωB97M-V": -58.1, "PBE0-D3(BJ)": -54.1, "r²SCAN-D4": -57.2, "LC-ωPBE-D3(BJ)": -59.4, "CCSD(T)": -55.1, "ωB97M-V in C-PCM": -58.6}, "energy_without_thermal_terms_by_ωB97M-V_kJ_per_mol": -32.0}, "starts_in_the_search": 12638, "series": ["MF₃–NHM(OH)₃, in which what changes is the element M", "HfF₃–NHHf(OH)₃ with each etchant"], "structures_ang": {"the separate cluster": ["O 0.886 1.630 2.138", "Hf 0.074 0.050 1.242", "O 1.370 -1.406 0.851", "O -1.436 -0.748 2.262", "N -0.527 0.659 -0.649", "Hf -0.089 -0.251 -2.394", "F 1.864 -0.244 -2.573", "F -0.951 0.763 -3.823", "F -0.723 -2.101 -2.276", "H 0.662 1.990 3.008", "H 2.325 -1.301 0.741", "H -2.381 -0.569 2.154", "H -1.074 1.528 -0.682"], "the reactants' complex": ["O -0.297 -1.838 -0.111", "Hf 0.964 -0.449 0.725", "O 2.200 0.293 2.095", "O 1.832 0.233 -0.983", "N -0.498 1.243 0.559", "Hf -1.900 1.621 -1.194", "F -1.849 3.573 -0.900", "F -2.683 1.767 -3.017", "F -3.487 1.338 -0.058", "O -0.197 -1.108 2.592", "O 0.068 1.631 -2.230", "O 2.281 -2.310 0.932", "O -1.943 -0.573 -1.582", "H -0.608 -2.669 0.274", "H 2.506 0.030 2.972", "H 2.708 0.646 -0.988", "H 0.066 2.098 0.650", "H -1.100 -1.459 2.534", "H 2.213 -3.029 0.283", "H 0.114 1.547 -3.195", "H -0.131 -0.629 3.434", "H 0.831 1.087 -1.827", "H -1.092 1.235 1.398", "H 3.221 -2.220 1.160", "H -1.900 -0.887 -2.499", "H -1.318 -1.169 -1.024"], "saddle 1": ["O 0.559 -1.685 -2.653", "Hf 0.474 -0.300 -1.290", "O -1.566 -0.186 -1.056", "O 0.785 1.385 0.168", "N 0.999 -1.420 0.362", "Hf -1.342 -0.660 2.847", "F -0.130 -1.661 4.047", "F -2.658 -0.153 4.197", "F -1.851 -2.294 1.859", "O -2.460 0.343 1.234", "O 0.012 0.836 2.566", "O 2.588 0.349 -1.896", "O 0.164 1.552 -2.666", "H 0.707 -2.335 -3.345", "H -2.171 -0.038 -1.797", "H 0.508 2.279 -0.085", "H 1.063 -2.438 0.366", "H -2.576 1.304 1.308", "H -2.140 0.148 0.262", "H 0.481 1.225 1.127", "H 0.762 0.915 3.175", "H 3.152 -0.324 -2.312", "H 1.377 -1.070 1.242", "H 3.138 0.796 -1.232", "H 0.829 1.754 -3.344", "H -0.704 1.676 -3.082"], "the products' complex": ["O 3.664 0.055 0.383", "Hf 1.789 -0.300 -0.096", "O 0.531 -1.776 0.425", "O 0.947 0.905 -1.454", "N 2.525 -1.691 -1.807", "Hf -2.908 0.746 0.544", "F -4.204 -0.138 1.753", "F -3.603 2.579 0.842", "F -4.041 0.381 -1.072", "O -1.449 0.713 2.023", "O -1.917 -1.112 -0.161", "O 1.023 0.805 1.620", "O -1.412 1.799 -0.740", "H 4.249 -0.383 1.017", "H 0.658 -2.420 1.137", "H 1.433 1.566 -1.968", "H 3.165 -1.216 -2.453", "H -1.602 0.277 2.874", "H 1.752 -2.054 -2.373", "H -0.986 -1.411 0.097", "H -2.134 -1.512 -1.018", "H -0.010 0.795 1.806", "H 3.030 -2.508 -1.448", "H 1.370 1.684 1.841", "H -1.360 2.767 -0.742", "H -0.511 1.449 -1.030"]}, "run_times": ["search by a learned potential (OrbMol-v2) plus a model of solvation (26 atoms): 567 s on 32 vCPUs (AMD EPYC).", "convergence of saddles, with the descents to their ends, by B3LYP-D4 in C-PCM water, in PySCF, 2 runs (26 atoms): 550 to 1,111 s each on 16 vCPUs (AMD EPYC).", "relaxation of the lowest candidates by B3LYP-D4 in C-PCM water, in PySCF, 3 runs (26 atoms): 444 to 791 s each on 16 vCPUs (AMD EPYC, Intel Xeon).", "search by a learned potential (OrbMol-v2) plus a model of solvation, 7 runs (10 to 26 atoms): 53 to 604 s each on 16 vCPUs (AMD EPYC, Intel Xeon).", "vibrations by B3LYP-D4 in C-PCM water, in PySCF, 3 runs (26 atoms): 655 to 893 s each on 32 vCPUs (AMD EPYC, Intel Xeon).", "def2-TZVPD single points in PySCF, in four functionals in SMD water, and in ωB97M-V also in C-PCM and a vacuum, 5 runs (26 atoms): 749 to 979 s each on 8 vCPUs (AMD EPYC, Intel Xeon).", "relaxation of the lowest candidates by B3LYP-D4 in C-PCM water, in PySCF (13 atoms): 406 s on 8 vCPUs (AMD EPYC).", "vibrations by B3LYP-D4 in C-PCM water, in PySCF (13 atoms): 249 s on 16 vCPUs (AMD EPYC).", "relaxation of the lowest candidates by B3LYP-D4 in C-PCM water, in PySCF, 5 runs (3 to 13 atoms): 17 to 279 s each on 4 vCPUs (AMD EPYC, Intel Xeon).", "vibrations by B3LYP-D4 in C-PCM water, in PySCF, 5 runs (3 to 13 atoms): 7 to 259 s each on 4 vCPUs (AMD EPYC, Intel Xeon).", "search by a learned potential (OrbMol-v2) plus a model of solvation, 3 runs (3 to 10 atoms): 10 to 248 s each on 4 vCPUs (AMD EPYC).", "def2-TZVPD single points in PySCF, in four functionals in SMD water, and in ωB97M-V also in C-PCM and a vacuum, 6 runs (3 to 13 atoms): 18 to 465 s each on 4 vCPUs (AMD EPYC)."]}